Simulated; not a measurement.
{"material": "amorphous Y₀.₈Sc₀.₂O₁.₀₉N₀.₂₇ on GaN", "family": "amorphous insulators on GaN and silicon carbide", "design": {"channel": "GaN", "host": "Y", "guest": "Sc", "share": 0.2, "nitrogen": 0.2}, "what": "one cell of amorphous Y₀.₈Sc₀.₂O₁.₀₉N₀.₂₇", "formula": "Sc9Y35N12O48", "method": "Quenched from the melt with the learned potential PET-MAD, which also gave the vibrations, and relaxed with its cell in r²SCAN (our DFT code). The gap with vibrations is from one snapshot, so its difference from the gap at rest is noisy. A gap is at Γ. It passes over one filled level for every 20 anions, and up to as many empty ones that are spread over fewer than ten atoms. The optical permittivity is from r²SCAN in VASP.", "check_against_measurements": {"summary": "Barriers for holes were compared with 18 photoemission values from three groups, mostly of simple oxides on GaN. A change of insulator within one group's values was 0.63 eV off, against 1.03 eV for predicting no change, but among the metal oxides alone it was hardly better than predicting no change. Barriers for electrons failed the same check (1.6 eV off, no better than no change), and oxynitrides, the interface's own dipole and the other properties are unchecked.", "properties": {"barrier for holes": {"bar": "missed, with an error in a change of 0.63 eV, where 0.5 was allowed and predicting no change gives 1.03", "least_change_taken_as_resolved": "0.65 eV"}}, "failed": {"barrier for electrons": "an error in a change of 1.63 eV, against a bar of 0.50 and 1.60 for predicting no change"}}, "known_limit": "Against 12 measured cases on GaN and SiC, ten of this method's conduction edges were within about 0.8 eV, as often high as low. MgO's was about 3 eV too low, and that of an oxide of Al and Ti 1.5 eV too high. So a change in the barrier for electrons between insulators was no better than predicting none.", "caveats": ["By our own rule, a cell is partly crystallised if its cations' strongest Bragg peak is over half a perfect crystal's. Glassy ones have 0.15 to 0.4 of it, and some lie between.", "The hybrid's gaps of these glasses can miss those of real films by about 2 eV either way. Silica's is 9.9 eV against a measured 8.9 (Afanas'ev and Stesmans, 2000), and MgO's barriers on GaN are 2.3 eV for holes and 0.1 for electrons, against a measured 1.2 and 2.8 (Supardan and colleagues, 2019)."], "quench_ps": 13.8, "partly_crystallised": true, "density_g_cm3": 4.884, "optical_permittivity_zz": 4.588, "gap_ev": {"r2scan": 2.561, "hse06": 3.319, "dielectric_dependent_pbe0": 3.809, "dielectric_dependent_pbe0_with_vibrations": 3.605}, "cations": {"Sc": {"anions_around": 5.444, "median_bond_angstrom": 2.119}, "Y": {"anions_around": 6.343, "median_bond_angstrom": 2.313}}, "largest_force_left_ev_angstrom": 0.032, "structure_from_learned_potential": {"lattice_angstrom": [[11.457, 0.0, 0.0], [0.0, 11.457, 0.0], [0.0, 0.0, 11.457]], "sites_fractional": [["O", 0.1519, 0.1839, 0.1602], ["O", 0.9285, 0.5961, 0.6239], ["O", 0.9292, 0.3586, 0.126], ["Y", 0.9579, 0.4208, 0.7325], ["O", 0.2322, 0.0633, 0.6909], ["O", 0.827, 0.3438, 0.8581], ["Y", 0.4425, 0.1077, 0.7327], ["Y", 0.9323, 0.9388, 0.9647], ["Y", 0.8011, 0.5269, 0.2197], ["O", 0.0534, 0.7154, 0.407], ["Y", 0.2643, 0.8632, 0.7212], ["O", 0.7907, 0.7084, 0.2987], ["N", 0.6623, 0.2897, 0.0912], ["Y", 0.0209, 0.5096, 0.016], ["Y", 0.4898, 0.8828, 0.9072], ["O", 0.6339, 0.8033, 0.8028], ["Y", 0.4083, 0.8301, 0.1872], ["Y", 0.2889, 0.3923, 0.4974], ["O", 0.825, 0.5515, 0.0218], ["O", 0.1667, 0.7056, 0.6494], ["Sc", 0.9942, 0.7356, 0.7406], ["Y", 0.4545, 0.6018, 0.9778], ["Y", 0.5411, 0.3867, 0.2178], ["O", 0.5878, 0.5558, 0.8363], ["N", 0.362, 0.6737, 0.3063], ["N", 0.3972, 0.0841, 0.4381], ["Y", 0.5458, 0.6622, 0.3853], ["O", 0.0829, 0.6523, 0.1316], ["O", 0.606, 0.3524, 0.609], ["N", 0.3965, 0.2965, 0.1218], ["Sc", 0.0474, 0.8798, 0.4771], ["O", 0.8458, 0.3287, 0.6009], ["O", 0.0639, 0.0988, 0.9007], ["O", 0.0785, 0.6263, 0.868], ["Y", 0.9505, 0.2378, 0.9638], ["O", 0.0216, 0.2253, 0.6979], ["Sc", 0.2676, 0.3465, 0.0177], ["N", 0.9321, 0.456, 0.3656], ["O", 0.9402, 0.2016, 0.33], ["Sc", 0.2318, 0.5887, 0.2182], ["N", 0.0921, 0.3695, 0.8945], ["O", 0.8869, 0.0943, 0.089], ["O", 0.5806, 0.3008, 0.8545], ["Y", 0.2711, 0.7007, 0.4747], ["Y", 0.0123, 0.0326, 0.7169], ["Sc", 0.6838, 0.9646, 0.7341], ["Sc", 0.0439, 0.3459, 0.2527], ["O", 0.444, 0.7537, 0.5307], ["O", 0.3104, 0.684, 0.0762], ["O", 0.3741, 0.0284, 0.1408], ["Y", 0.234, 0.5635, 0.7595], ["O", 0.3452, 0.4577, 0.8914], ["Y", 0.5119, 0.9352, 0.4995], ["Y", 0.97, 0.7743, 0.2249], ["N", 0.6159, 0.0968, 0.6143], ["N", 0.9333, 0.9241, 0.3459], ["O", 0.1658, 0.4348, 0.1444], ["Y", 0.1673, 0.769, 0.983], ["O", 0.9423, 0.8566, 0.6131], ["O", 0.6477, 0.5123, 0.3213], ["O", 0.0858, 0.8727, 0.816], ["O", 0.6722, 0.2879, 0.3621], ["Y", 0.5166, 0.1854, 0.0035], ["Sc", 0.2382, 0.0763, 0.5122], ["O", 0.4465, 0.9211, 0.6942], ["O", 0.3675, 0.5304, 0.6185], ["O", 0.3579, 0.2789, 0.6542], ["Y", 0.2226, 0.0522, 0.0138], ["O", 0.1927, 0.5233, 0.3932], ["Sc", 0.0364, 0.5494, 0.4765], ["Y", 0.5389, 0.687, 0.6839], ["O", 0.1835, 0.2377, 0.42], ["Y", 0.7315, 0.711, 0.9527], ["O", 0.8708, 0.7867, 0.8526], ["O", 0.2228, 0.8969, 0.5045], ["O", 0.7074, 0.8889, 0.5429], ["Y", 0.4815, 0.4136, 0.7395], ["Y", 0.1934, 0.2485, 0.7715], ["O", 0.5473, 0.8448, 0.3243], ["N", 0.5741, 0.0482, 0.867], ["Y", 0.6972, 0.8712, 0.2096], ["O", 0.2976, 0.9063, 0.9193], ["Y", 0.8121, 0.7306, 0.5083], ["O", 0.5895, 0.5189, 0.0788], ["O", 0.0304, 0.0634, 0.524], ["O", 0.3658, 0.7024, 0.8154], ["O", 0.708, 0.0426, 0.3016], ["O", 0.4191, 0.3358, 0.3708], ["Y", 0.3257, 0.1831, 0.2649], ["Y", 0.731, 0.4407, 0.49], ["Y", 0.774, 0.2048, 0.2197], ["Y", 0.8113, 0.0266, 0.4563], ["O", 0.8336, 0.8223, 0.0845], ["Sc", 0.6861, 0.4152, 0.9648], ["Y", 0.0062, 0.2576, 0.5076], ["O", 0.1156, 0.4243, 0.6073], ["N", 0.5647, 0.7924, 0.0663], ["O", 0.3229, 0.1915, 0.9065], ["Y", 0.5381, 0.2228, 0.479], ["Y", 0.7202, 0.2322, 0.7277], ["O", 0.8303, 0.0582, 0.7792], ["Y", 0.0183, 0.0553, 0.2227], ["N", 0.6628, 0.6202, 0.5463], ["N", 0.0815, 0.9097, 0.0949]]}, "structure_after_r2scan": {"lattice_angstrom": [[11.364, 0.358, 0.078], [0.358, 11.836, 0.108], [0.078, 0.108, 11.265]], "sites_fractional": [["O", 0.156, 0.1841, 0.1616], ["O", 0.9408, 0.6048, 0.6392], ["O", 0.9242, 0.3787, 0.116], ["Y", 0.9506, 0.4261, 0.7264], ["O", 0.2228, 0.0644, 0.6878], ["O", 0.8164, 0.3482, 0.8555], ["Y", 0.4532, 0.1074, 0.7276], ["Y", 0.9306, 0.9632, 0.975], ["Y", 0.7979, 0.5262, 0.2159], ["O", 0.0302, 0.7125, 0.4144], ["Y", 0.2612, 0.8641, 0.7157], ["O", 0.7847, 0.7058, 0.3006], ["N", 0.6557, 0.2652, 0.0859], ["Y", 0.0301, 0.5245, 0.021], ["Y", 0.4837, 0.8701, 0.8885], ["O", 0.6387, 0.7927, 0.7882], ["Y", 0.4064, 0.823, 0.1734], ["Y", 0.288, 0.3782, 0.4963], ["O", 0.8593, 0.6155, 0.0587], ["O", 0.1611, 0.7179, 0.6495], ["Sc", 0.9893, 0.7517, 0.7458], ["Y", 0.4669, 0.5994, 0.9768], ["Y", 0.5435, 0.3819, 0.2162], ["O", 0.5773, 0.5239, 0.822], ["N", 0.3694, 0.6738, 0.3037], ["N", 0.4042, 0.0825, 0.4536], ["Y", 0.5584, 0.6734, 0.3784], ["O", 0.0947, 0.661, 0.1403], ["O", 0.596, 0.3288, 0.5977], ["N", 0.3991, 0.2981, 0.1208], ["Sc", 0.0432, 0.8721, 0.4769], ["O", 0.8387, 0.3363, 0.5975], ["O", 0.0742, 0.1138, 0.9008], ["O", 0.0784, 0.6475, 0.8759], ["Y", 0.9511, 0.2519, 0.9645], ["O", 0.0105, 0.2289, 0.6991], ["Sc", 0.2717, 0.3483, 0.0134], ["N", 0.9385, 0.4547, 0.3628], ["O", 0.9463, 0.212, 0.3192], ["Sc", 0.2405, 0.5859, 0.2167], ["N", 0.085, 0.3823, 0.8852], ["O", 0.9031, 0.1099, 0.096], ["O", 0.5719, 0.2746, 0.8438], ["Y", 0.2814, 0.6862, 0.48], ["Y", 0.0177, 0.045, 0.7207], ["Sc", 0.71, 0.9587, 0.7708], ["Sc", 0.0404, 0.3439, 0.2436], ["O", 0.4478, 0.7472, 0.5373], ["O", 0.3125, 0.6716, 0.0711], ["O", 0.3868, 0.0389, 0.135], ["Y", 0.2332, 0.5743, 0.7669], ["O", 0.3427, 0.4608, 0.8916], ["Y", 0.5097, 0.9233, 0.5032], ["Y", 0.9611, 0.7727, 0.2206], ["N", 0.6508, 0.0758, 0.6184], ["N", 0.9256, 0.9247, 0.342], ["O", 0.1675, 0.4374, 0.1427], ["Y", 0.1695, 0.7752, 0.9874], ["O", 0.9181, 0.8657, 0.6082], ["O", 0.6349, 0.5159, 0.3141], ["O", 0.0829, 0.8813, 0.8138], ["O", 0.6771, 0.3011, 0.3498], ["Y", 0.5106, 0.1649, 0.0112], ["Sc", 0.2361, 0.0701, 0.5095], ["O", 0.4352, 0.9304, 0.6917], ["O", 0.3529, 0.5232, 0.6138], ["O", 0.3467, 0.2761, 0.6614], ["Y", 0.2258, 0.0549, 0.0157], ["O", 0.2026, 0.527, 0.3951], ["Sc", 0.0405, 0.5428, 0.4721], ["Y", 0.5519, 0.6667, 0.6862], ["O", 0.1847, 0.2305, 0.4201], ["Y", 0.7389, 0.7428, 0.977], ["O", 0.8566, 0.8314, 0.8539], ["O", 0.2189, 0.8958, 0.4979], ["O", 0.7014, 0.8646, 0.4746], ["Y", 0.4692, 0.3996, 0.7338], ["Y", 0.186, 0.2455, 0.7727], ["O", 0.5325, 0.8541, 0.3103], ["N", 0.5754, 0.028, 0.8721], ["Y", 0.7104, 0.8916, 0.2647], ["O", 0.2957, 0.903, 0.9266], ["Y", 0.8208, 0.7152, 0.5038], ["O", 0.6106, 0.501, 0.0707], ["O", 0.0191, 0.0621, 0.5217], ["O", 0.3662, 0.7035, 0.8094], ["O", 0.6907, 0.0677, 0.3383], ["O", 0.4258, 0.3179, 0.3709], ["Y", 0.3303, 0.1839, 0.2646], ["Y", 0.7134, 0.4334, 0.4845], ["Y", 0.7746, 0.1964, 0.2236], ["Y", 0.809, 0.0095, 0.4903], ["O", 0.8162, 0.8637, 0.0987], ["Sc", 0.6638, 0.3843, 0.9507], ["Y", 0.9999, 0.2604, 0.5021], ["O", 0.1016, 0.4106, 0.5894], ["N", 0.5477, 0.7644, 0.0448], ["O", 0.3231, 0.1904, 0.9082], ["Y", 0.5626, 0.1965, 0.4597], ["Y", 0.7302, 0.2283, 0.7221], ["O", 0.84, 0.0724, 0.8082], ["Y", 0.028, 0.0546, 0.2361], ["N", 0.6721, 0.6105, 0.5427], ["N", 0.0853, 0.916, 0.1005]]}, "run_times": ["r²SCAN and HSE06 on the channel's crystal in our DFT code (4 atoms): 11 s on 16 vCPUs (Intel Xeon).", "melt, quench and vibrations of the glass with PET-MAD, 6 runs (104 atoms): 1,548 to 1,673 s each on 4 vCPUs (AMD EPYC).", "r²SCAN relaxation of the glass in our DFT code, 6 runs (104 atoms): 219 to 1,127 s each on 16 vCPUs (Intel Xeon).", "levels of the glass in our DFT code, once with HSE06 and twice with dielectric-dependent PBE0, 6 runs (104 atoms): 398 to 725 s each on 16 vCPUs (Intel Xeon).", "melt and quench of the insulator on the channel with PET-MAD, 10 runs (283 atoms): 1,204 to 2,532 s each on 16 vCPUs (AMD EPYC).", "r²SCAN relaxation of the stack in our DFT code, 10 runs (373 atoms): 457 to 1,214 s each on 16 vCPUs (Intel Xeon)."]}